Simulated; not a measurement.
{"series": "Capture at the (0/-1) level of O_C in 4H-SiC, alone and with a neighbouring defect", "what_changes": "the neighbour", "about": "These values are gathered from the members' own records, and the series may have further members that aren't given here. A pair of members is compared in the methods that have both. The methods disagree on it if two put it in opposite orders, each by more than any stated margin, and it's otherwise too close to tell if one is within that margin. Signs are counted likewise. A percentage is null where the mean size is within the margin. Agreement between methods doesn't show that they're right.", "quantities": [{"quantity": "the level above the valence band, in eV", "methods_and_checks": ["DFT, in supercells of 120 to 224 sites, with the screened hybrid HSE06, r²SCAN with 1/ε∞ of exact exchange (DD-r²SCAN), the middle-range hybrid HISS and plain r²SCAN. Each has its own band edges and its own curves, along the line between the two charges' minima. A small v is a vacancy. HSE06's levels passed their lab check, missing 55 measured ones, mostly in Si, Ge and GaN, by 0.13 eV on average (10% of the gap), while HISS's and r²SCAN's failed it. HSE06's differences within a host missed by 0.14 eV, nearly their own mean size, its only three in oxides were about 0.4 eV too shallow, and no gate oxide or silicon nitride was checked."], "members": [{"member": "O_C–v_C", "note": "It lies on the hexagonal site of C and the quasi-cubic site of C. Its own record has further notes.", "HSE06": 2.97, "DD-r²SCAN": 3.09, "HISS": 3.4, "r²SCAN": 2.5}, {"member": "O_C–v_Si", "note": "It lies on the hexagonal site of C and the quasi-cubic site of Si.", "HSE06": 1.97, "DD-r²SCAN": 2.13, "HISS": 2.29, "r²SCAN": 1.62}, {"member": "O_C–H_i", "note": "It lies on the quasi-cubic site of C. Its own record has further notes. It's outside the gap in r²SCAN.", "HSE06": 2.89}, {"member": "O_C–O_C", "note": "It lies on the hexagonal site of C and the hexagonal site of C. Its own record has further notes. In O_C–O_C(0), O has left its site. In O_C–O_C(-1), O has left its site.", "HSE06": 3.08, "DD-r²SCAN": 3.17, "HISS": 3.51, "r²SCAN": 2.59}, {"member": "Mg_Si–O_C", "note": "It lies on the hexagonal site of C and the quasi-cubic site of Si. Its own record has further notes.", "HSE06": 3.05, "DD-r²SCAN": 3.12, "HISS": 3.39, "r²SCAN": 2.57}, {"member": "Al_Si–O_C", "note": "It lies on the hexagonal site of C and the quasi-cubic site of Si.", "HSE06": 2.9, "DD-r²SCAN": 3.13, "HISS": 3.33, "r²SCAN": 2.57}, {"member": "O_C–Sc_Si", "note": "It lies on the hexagonal site of C and the quasi-cubic site of Si.", "HSE06": 2.61, "DD-r²SCAN": 2.81, "HISS": 2.97, "r²SCAN": 2.28}, {"member": "O_C–Ti_Si", "note": "It lies on the hexagonal site of C and the quasi-cubic site of Si. Its own record has further notes.", "HSE06": 2.61, "DD-r²SCAN": 2.74, "HISS": 2.71, "r²SCAN": 2.33}, {"member": "Ga_Si–O_C", "note": "It lies on the hexagonal site of Si and the quasi-cubic site of C.", "HSE06": 2.94, "DD-r²SCAN": 3.14, "HISS": 3.35, "r²SCAN": 2.58}], "agreement": {"margin": 0.03, "all methods": {"on_each_member's_sign": {"agree": 8, "disagree": 0}, "on_each_pair's_order": {"agree": 18, "disagree": 3, "too_close_to_tell": 7}}, "DD-r²SCAN against HSE06": {"on_each_member's_sign": {"agree": 8, "disagree": 0}, "on_each_pair's_order": {"agree": 19, "too_close_to_tell": 8}, "mean_absolute_difference_as_percent_of_the_mean_size": 5.4, "mean_absolute_difference_in_changes_between_members_as_percent_of_their_mean_size": 17.5}, "HISS against HSE06": {"on_each_member's_sign": {"agree": 8, "disagree": 0}, "on_each_pair's_order": {"agree": 23, "disagree": 0, "too_close_to_tell": 5}, "mean_difference": 0.353, "mean_absolute_difference_as_percent_of_the_mean_size": 12.7, "mean_absolute_difference_in_changes_between_members_as_percent_of_their_mean_size": 28.7}, "r²SCAN against HSE06": {"on_each_member's_sign": {"agree": 8, "disagree": 0}, "on_each_pair's_order": {"agree": 19, "too_close_to_tell": 8}, "mean_difference": -0.386, "mean_absolute_difference_as_percent_of_the_mean_size": 14.0, "mean_absolute_difference_in_changes_between_members_as_percent_of_their_mean_size": 23.9}}}, {"quantity": "the mean of the two charges' relaxation energies, in eV", "methods_and_checks": ["DFT, in supercells of 120 to 224 sites, with the screened hybrid HSE06, r²SCAN with 1/ε∞ of exact exchange (DD-r²SCAN), the middle-range hybrid HISS and plain r²SCAN. Each has its own band edges and its own curves, along the line between the two charges' minima. A small v is a vacancy. These missed their lab check: 20 in HSE06, mostly in GaN, were too large by 0.17 eV on average (53% of their mean), as an offset and not a factor, though changes within a host were good to 28%."], "members": [{"member": "O_C–v_C", "note": "It lies on the hexagonal site of C and the quasi-cubic site of C. Its own record has further notes.", "HSE06": 0.35, "DD-r²SCAN": 0.38, "HISS": 0.4, "r²SCAN": 0.33}, {"member": "O_C–v_Si", "note": "It lies on the hexagonal site of C and the quasi-cubic site of Si.", "HSE06": 0.33, "DD-r²SCAN": 0.35, "HISS": 0.41, "r²SCAN": 0.29}, {"member": "O_C–H_i", "note": "It lies on the quasi-cubic site of C. Its own record has further notes. HSE06's rests on an extended curve."}, {"member": "O_C–O_C", "note": "It lies on the hexagonal site of C and the hexagonal site of C. Its own record has further notes. In O_C–O_C(0), O has left its site. In O_C–O_C(-1), O has left its site. HSE06's, DD-r²SCAN's, HISS's and r²SCAN's rest on an extended curve.", "HSE06": 0.55, "DD-r²SCAN": 0.64, "HISS": 0.67, "r²SCAN": 0.53}, {"member": "Mg_Si–O_C", "note": "It lies on the hexagonal site of C and the quasi-cubic site of Si. Its own record has further notes. r²SCAN's rests on an extended curve.", "HSE06": 0.63, "DD-r²SCAN": 0.77}, {"member": "Al_Si–O_C", "note": "It lies on the hexagonal site of C and the quasi-cubic site of Si.", "HSE06": 0.61, "DD-r²SCAN": 0.64, "r²SCAN": 0.55}, {"member": "O_C–Sc_Si", "note": "It lies on the hexagonal site of C and the quasi-cubic site of Si.", "HSE06": 0.6, "DD-r²SCAN": 0.61, "HISS": 0.68, "r²SCAN": 0.54}, {"member": "O_C–Ti_Si", "note": "It lies on the hexagonal site of C and the quasi-cubic site of Si. Its own record has further notes.", "HSE06": 0.37, "DD-r²SCAN": 0.38, "HISS": 0.42, "r²SCAN": 0.33}, {"member": "Ga_Si–O_C", "note": "It lies on the hexagonal site of Si and the quasi-cubic site of C. In r²SCAN the relaxation energy of Ga_Si–O_C(-1) is from a calculated point that the curves leave out, where the carrier has partly spread.", "HSE06": 0.64, "DD-r²SCAN": 0.69}]}, {"quantity": "the classical barrier to capturing an electron, in eV, where the level is in the gap and the curves give one under 2.5", "methods_and_checks": ["DFT, in supercells of 120 to 224 sites, with the screened hybrid HSE06, r²SCAN with 1/ε∞ of exact exchange (DD-r²SCAN), the middle-range hybrid HISS and plain r²SCAN. Each has its own band edges and its own curves, along the line between the two charges' minima. A small v is a vacancy. These missed their lab check: half of 16 in HSE06 were 0.12 to 2.3 eV where the measured activation energy is under 0.09, so a high one doesn't show that the real capture is slow."], "members": [{"member": "O_C–v_C", "note": "It lies on the hexagonal site of C and the quasi-cubic site of C. Its own record has further notes. DD-r²SCAN's rests on an extended curve.", "HSE06": 0.02, "DD-r²SCAN": 0.0, "HISS": 0.01, "r²SCAN": 0.04}, {"member": "O_C–v_Si", "note": "It lies on the hexagonal site of C and the quasi-cubic site of Si. HSE06's, DD-r²SCAN's, HISS's and r²SCAN's rest on an extended curve."}, {"member": "O_C–H_i", "note": "It lies on the quasi-cubic site of C. Its own record has further notes."}, {"member": "O_C–O_C", "note": "It lies on the hexagonal site of C and the hexagonal site of C. Its own record has further notes. In O_C–O_C(0), O has left its site. In O_C–O_C(-1), O has left its site.", "DD-r²SCAN": 0.05}, {"member": "Mg_Si–O_C", "note": "It lies on the hexagonal site of C and the quasi-cubic site of Si. Its own record has further notes. DD-r²SCAN's rests on an extended curve.", "DD-r²SCAN": 0.08}, {"member": "Al_Si–O_C", "note": "It lies on the hexagonal site of C and the quasi-cubic site of Si.", "HSE06": 0.04, "DD-r²SCAN": 0.01, "HISS": 0.02}, {"member": "O_C–Sc_Si", "note": "It lies on the hexagonal site of C and the quasi-cubic site of Si.", "HSE06": 0.0, "DD-r²SCAN": 0.01, "HISS": 0.0, "r²SCAN": 0.02}, {"member": "O_C–Ti_Si", "note": "It lies on the hexagonal site of C and the quasi-cubic site of Si. Its own record has further notes.", "HSE06": 0.02, "HISS": 0.19, "r²SCAN": 0.0}, {"member": "Ga_Si–O_C", "note": "It lies on the hexagonal site of Si and the quasi-cubic site of C.", "HSE06": 0.03, "DD-r²SCAN": 0.0, "HISS": 0.02, "r²SCAN": 0.09}]}, {"quantity": "the classical barrier to capturing a hole, in eV, where the level is in the gap and the curves give one under 2.5", "methods_and_checks": ["DFT, in supercells of 120 to 224 sites, with the screened hybrid HSE06, r²SCAN with 1/ε∞ of exact exchange (DD-r²SCAN), the middle-range hybrid HISS and plain r²SCAN. Each has its own band edges and its own curves, along the line between the two charges' minima. A small v is a vacancy. These missed their lab check: half of 16 in HSE06 were 0.12 to 2.3 eV where the measured activation energy is under 0.09, so a high one doesn't show that the real capture is slow."], "members": [{"member": "O_C–v_C", "note": "It lies on the hexagonal site of C and the quasi-cubic site of C. Its own record has further notes. HSE06's is over 1.3."}, {"member": "O_C–v_Si", "note": "It lies on the hexagonal site of C and the quasi-cubic site of Si. HSE06's is over 2.5."}, {"member": "O_C–H_i", "note": "It lies on the quasi-cubic site of C. Its own record has further notes. HSE06's is 0.7 to 1.0, by where the extension begins. In HSE06 the range of the hole's barrier includes an extension from a point at which two orbitals seem to mix, which tends to be too high."}, {"member": "O_C–O_C", "note": "It lies on the hexagonal site of C and the hexagonal site of C. Its own record has further notes. In O_C–O_C(0), O has left its site. In O_C–O_C(-1), O has left its site. HSE06's is over 2.5."}, {"member": "Mg_Si–O_C", "note": "It lies on the hexagonal site of C and the quasi-cubic site of Si. Its own record has further notes. HSE06's is over 2.5."}, {"member": "Al_Si–O_C", "note": "It lies on the hexagonal site of C and the quasi-cubic site of Si. HSE06's, DD-r²SCAN's, HISS's and r²SCAN's rest on an extended curve."}, {"member": "O_C–Sc_Si", "note": "It lies on the hexagonal site of C and the quasi-cubic site of Si. DD-r²SCAN's, HISS's and r²SCAN's rest on an extended curve."}, {"member": "O_C–Ti_Si", "note": "It lies on the hexagonal site of C and the quasi-cubic site of Si. Its own record has further notes. HSE06's is over 2.5."}, {"member": "Ga_Si–O_C", "note": "It lies on the hexagonal site of Si and the quasi-cubic site of C. HSE06's, DD-r²SCAN's, HISS's and r²SCAN's rest on an extended curve."}]}]}